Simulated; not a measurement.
{"formula": "RaSb2Cl12", "space_group": "P1", "property": "electric field gradients and quadrupole couplings", "method": {"name": "r²SCAN+rVV10", "program": "dft", "known_error": "In our tests on 74 crystals, 83 quadrupole couplings of various elements lay typically 10% from the measured ones, and within 25% four times in five, though small ones can be far off."}, "notes": ["The gradients are for atoms at rest. Vzz is the tensor's principal value of largest size. A coupling is the size of eQVzz/h, for the isotope's tabulated quadrupole moment Q (Stone, IAEA, INDC(NDS)-0833, 2021). A site's number counts its element's sites in the structure's order.", "Spin–orbit coupling is left out, which can move the gradients at and beside Sb. In our tests it moved some heavy elements' by next to nothing, and Bi's in Bi₂Se₃ by over half.", "We haven't compared a gradient at Ra with measurement, so the known error doesn't cover it.", "The remaining notes are on the crystal's structure and ground state.", "Nearly all the compounds of Ra from which the hull is built are copies of like elements' compounds, so a missing competing phase is likelier than usual.", "The gap of a halide in r²SCAN+rVV10 is typically 25 to 35% too narrow, by our tests."], "caution": "The crystal's structure or ground state is in some doubt; see the notes after the results.", "values": {"sites": {"Ra": {"Vzz_1e21_V_per_m2": 4.64, "asymmetry": 0.37}, "Sb1": {"Vzz_1e21_V_per_m2": 1.84, "asymmetry": 0.63, "isotope": "121Sb", "quadrupole_coupling_size_MHz": 24.1, "highest_NQR_line_MHz": 6.78}, "Sb2": {"Vzz_1e21_V_per_m2": 2.08, "asymmetry": 0.73, "isotope": "121Sb", "quadrupole_coupling_size_MHz": 27.3, "highest_NQR_line_MHz": 7.56}, "Cl1": {"Vzz_1e21_V_per_m2": 24.9, "asymmetry": 0.13, "Vzz_axis": "towards a neighbouring Sb", "isotope": "35Cl", "quadrupole_coupling_size_MHz": 49.1, "highest_NQR_line_MHz": 24.6}, "Cl2": {"Vzz_1e21_V_per_m2": 24.4, "asymmetry": 0.23, "Vzz_axis": "towards a neighbouring Sb", "isotope": "35Cl", "quadrupole_coupling_size_MHz": 48.2, "highest_NQR_line_MHz": 24.3}, "Cl3": {"Vzz_1e21_V_per_m2": 24.3, "asymmetry": 0.25, "Vzz_axis": "towards a neighbouring Sb", "isotope": "35Cl", "quadrupole_coupling_size_MHz": 48.0, "highest_NQR_line_MHz": 24.2}, "Cl4": {"Vzz_1e21_V_per_m2": 20.5, "asymmetry": 0.31, "Vzz_axis": "towards a neighbouring Sb", "isotope": "35Cl", "quadrupole_coupling_size_MHz": 40.5, "highest_NQR_line_MHz": 20.6}, "Cl5": {"Vzz_1e21_V_per_m2": 18.3, "asymmetry": 0.41, "Vzz_axis": "towards a neighbouring Sb", "isotope": "35Cl", "quadrupole_coupling_size_MHz": 36.2, "highest_NQR_line_MHz": 18.6}, "Cl6": {"Vzz_1e21_V_per_m2": 24.8, "asymmetry": 0.13, "Vzz_axis": "towards a neighbouring Sb", "isotope": "35Cl", "quadrupole_coupling_size_MHz": 49.1, "highest_NQR_line_MHz": 24.6}, "Cl7": {"Vzz_1e21_V_per_m2": 20.6, "asymmetry": 0.31, "Vzz_axis": "towards a neighbouring Sb", "isotope": "35Cl", "quadrupole_coupling_size_MHz": 40.8, "highest_NQR_line_MHz": 20.7}, "Cl8": {"Vzz_1e21_V_per_m2": 28.2, "asymmetry": 0.01, "Vzz_axis": "towards a neighbouring Sb", "isotope": "35Cl", "quadrupole_coupling_size_MHz": 55.8, "highest_NQR_line_MHz": 27.9}, "Cl9": {"Vzz_1e21_V_per_m2": 28.0, "asymmetry": 0.02, "Vzz_axis": "towards a neighbouring Sb", "isotope": "35Cl", "quadrupole_coupling_size_MHz": 55.4, "highest_NQR_line_MHz": 27.7}, "Cl10": {"Vzz_1e21_V_per_m2": 27.9, "asymmetry": 0.01, "Vzz_axis": "towards a neighbouring Sb", "isotope": "35Cl", "quadrupole_coupling_size_MHz": 55.2, "highest_NQR_line_MHz": 27.6}, "Cl11": {"Vzz_1e21_V_per_m2": 27.7, "asymmetry": 0.01, "Vzz_axis": "towards a neighbouring Sb", "isotope": "35Cl", "quadrupole_coupling_size_MHz": 54.8, "highest_NQR_line_MHz": 27.4}, "Cl12": {"Vzz_1e21_V_per_m2": 18.5, "asymmetry": 0.39, "Vzz_axis": "towards a neighbouring Sb", "isotope": "35Cl", "quadrupole_coupling_size_MHz": 36.6, "highest_NQR_line_MHz": 18.7}}}, "structure": {"cell": {"a": 6.176, "b": 6.619, "c": 12.187, "alpha": 78.87, "beta": 75.47, "gamma": 62.24}, "sites": [["Ra", "1a", 0, 0, 0], ["Sb", "1a", 0.7122, 0.5681, 0.2588], ["Sb", "1a", 0.6754, 0.6632, 0.7423], ["Cl", "1a", 0.0776, 0.4397, 0.7901], ["Cl", "1a", -0.0837, 0.7888, 0.2755], ["Cl", "1a", 0.2486, 0.8893, 0.7236], ["Cl", "1a", 0.4625, 0.9072, 0.1418], ["Cl", "1a", 0.5157, 0.4954, 0.9261], ["Cl", "1a", 0.5299, 0.3569, 0.211], ["Cl", "1a", 0.605, 0.9635, 0.8577], ["Cl", "1a", 0.4076, 0.6978, 0.4195], ["Cl", "1a", 0.7157, 0.368, 0.6498], ["Cl", "1a", 0.8143, 0.8503, 0.5787], ["Cl", "1a", 0.9829, 0.2452, 0.3556], ["Cl", "1a", 1.0099, 0.4625, 0.0764]], "relaxed_in": "r²SCAN+rVV10", "starting_structure": "a guess, made by putting other elements into another crystal's structure, with its cell estimated from like compounds, by learned potentials and a fit to DFT's volumes"}, "ground_state": {"method": "r²SCAN+rVV10", "program": "dft", "energy_above_hull_meV_per_atom": 0, "magnetic_order": "none"}, "notes_on_the_results": {"notes": ["By Löwdin's projections, Cl10's p orbital along the axis of Vzz holds 1.47 electrons, and the two across it 1.94 each on average; Cl8's p orbital along the axis of Vzz holds 1.46 electrons, and the two across it 1.94 each on average; Cl9's p orbital along the axis of Vzz holds 1.46 electrons, and the two across it 1.94 each on average. These counts move charge from anions to cations, so they compare only between sites with like neighbours, and to about 0.03 electron. In our tests such counts followed large changes of a gradient, but not always those of about 10%.", "The remaining notes are on the crystal's structure and ground state.", "The crystal's relaxation moved far from the starting structure."]}, "run_times": {"this_property": ["r²SCAN+rVV10 single point with electric field gradients (15 atoms, 108 k-points): 53 s on 16 vCPUs (Intel Xeon).", "r²SCAN+rVV10 single point (15 atoms, 108 k-points): 84 s on 16 vCPUs (Intel Xeon).", "Together these used 37 vCPU-minutes."]}}